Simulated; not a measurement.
{"formula": "ZnWO4", "space_group": "P2/c", "property": "point defect", "of": {"defect": "F on O's site", "site": ["O", "4g", 0.2832, 0.394, 0.0635]}, "method": {"name": "r²SCAN supercell at one k-point, searched from several starting structures in PBEsol, relaxed in VASP, given its energies by single points in our DFT code, corrected for its size, and set against HSE06's band edges", "program": "VASP 6.6.1 for the supercells' structures, with our DFT code for their energies, our DFT code for the band edges and the permittivity, and pydefect 0.10.1 for the correction", "known_error": "Twenty donors' levels were 0.15 eV from measured ones on average, but the seven deeper than 0.1 eV were 0.4 off and the worst 1.4; formation energies were 0.5 eV off for Schottky and Frenkel pairs, nearly all in halides, and a like calculation of neutral oxygen vacancies was 0.8 eV off. All those tests but the oxygen vacancies' had VASP's energies for the supercells, and not our DFT code's. The cells weren't relaxed again in our DFT code, which would usually change the energies only slightly. A capture's relaxation and emission peak are more sensitive to that."}, "notes": ["Charges from +1 to −1 were calculated, in a supercell of 96 atoms whose images lie 11.0 Å apart. There, at one mean-value k-point, away from Γ, VASP relaxed nine defect structures with PBEsol, and then, with r²SCAN, the best at each charge that the defect held. A relaxation stops, often at its first step in the second functional, once it is predicted to gain under 4 meV more in the first or 8 meV in the second, and that gain is counted. One that runs out of steps may have up to 50 meV left. The size correction (after Kumagai and Oba) uses a static permittivity of 14 to 22 by axis. Of two sites it is on the one that is lowest at a charge of +1, by 0.07 eV in PBEsol. Its other charges were started only there, and on another site its levels may differ.", "Only the nearest neighbours are listed, so longer bonds may be left out. In such a compound of W, HSE06's gap may be too wide as well as too narrow, and the levels' depths err with it. The edges' error also passes into the formation energies of charged states, and of those with a shallow or localised carrier.", "The remaining notes are on the crystal's structure and ground state.", "In a wide-gap oxide of Ti, V, Nb, Ta, Mo or W, the gap in r²SCAN is typically 0 to 15% below the measured edge of absorption, by our tests."], "caution": "Some of these results are doubtful; see the notes after them.", "structure": {"cell": {"a": 4.675, "b": 5.725, "c": 4.912, "beta": 90.56}, "sites": [["Zn", "2e", 0, 0.1795, 0.25], ["W", "2f", 0.5, 0.683, 0.25], ["O", "4g", 0.2438, 0.124, 0.5969], ["O", "4g", 0.2832, 0.394, 0.0635]], "relaxed_in": "r²SCAN", "starting_structure": "a measured one from the Crystallography Open Database"}, "values": {"host_band_gap_eV": 4.39, "stable_charges": [1, 0], "further_charges_may_be_stable": true, "transition_levels": [{"charges": "+1/0", "above_valence_band_eV": 3.71, "below_conduction_band_eV": 0.68, "kind": "electron localised at the defect"}], "formation_energy_with_fermi_level_at_valence_band_top_eV": {"+1": -3.05, "0": 0.66}, "formation_energy_with_fermi_level_in_mid_gap_eV": -0.86, "growth_for_these_energies": {"favours_the_defect": "most", "chemical_potentials_from_elements_at_0_K_eV": {"F": -3.73, "O": -3.11}, "in_equilibrium_with": ["solid ZnF₂ from the Materials Project", "solid W₁₈O₄₉ from the Materials Project", "solid Zn₂W₃O₈ from our own calculations"]}, "unpaired_electrons": {"+1": 0, "0": 1}, "capture_of_a_carrier": {"charge_before": 0, "captures": "hole", "zero_phonon_line_eV": 3.71, "relaxation_energy_eV": 0.81, "mean_phonon_energy_meV": 78, "huang_rhys_factor": 10.3, "classical_barrier_to_nonradiative_capture_eV": 2.59, "emission_peak_if_radiative_eV": 2.9, "emission_width_at_300_K_eV": 0.62}}, "ground_state": {"method": "r²SCAN", "program": "our DFT code", "energy_above_hull_meV_per_atom": 0, "magnetic_order": "none"}, "notes_on_the_results": {"notes": ["Aligned by the mean electrostatic potential, HSE06's valence-band top lies 0.80 eV below r²SCAN's, and its conduction-band bottom 0.41 eV above r²SCAN's, whose gap is 3.18 eV with the supercell's settings. These values leave out spin–orbit coupling, which hardly changes the ground state's gap. Unless it is said below, a deep level stays put while those edges move, so its depth changes by that edge's shift.", "The formation energies and levels are from single points in our DFT code with r²SCAN, at the same k-point, on the structures that VASP relaxed: the perfect cell's and the defect's at charges of +1 and 0, and also as the trapped electron distorts it. The elements' energies are our DFT code's too, as the chemical potentials are. The structures, the spins, the orbitals that decide which states count and the relaxation that follows a capture are VASP's. So are r²SCAN's own gap and band edges above, and the energy by which the perfect crystal traps a carrier, which therefore compares only roughly with the energies here.", "At the level (+1/0) the electron is localised on a single W (one with 1 F and 5 O neighbours). Its energy is taken from the orbital that it fills, in the distorted cell with that orbital empty, since r²SCAN would spread it out, and moves with the conduction-band bottom from r²SCAN to HSE06. It isn't known whether the defect can turn negative, since no starting structure put a second electron into the first one's distortion.", "At a charge of +1, it has 2 W at 2.09 to 2.30 Å, 1 Zn at 2.15 Å and 1 O at 2.46 Å, where O had 2 W at 1.90 to 2.14 Å, 1 Zn at 2.03 Å and 1 O at 2.45 Å. At a charge of 0 the defect has the localised electron. 70% of its orbital is on one W, with 10% on one O nearby. The W's 5 bonds to O, of 1.78 to 2.10 Å, lengthen by between 0.00 and 0.08 Å, and its bond to F, of 2.09 Å, lengthens by 0.06 Å.", "At a charge of 0 the defect can capture a hole from the valence-band top, which frees 3.71 eV. The atoms then move, by 2.1 amu^½ Å in mass-weighted distance, and give 0.81 eV to phonons, so the emission peaks at 2.90 eV. Of that relaxation, 0.27 eV is the correction for the cell's size, mostly for the ions' polarisation beyond it. The motion and its forces are only those within the cell. By the forces that set off that motion, the phonons' mean energy is 78 meV, and so the Huang–Rhys factor is 10. That makes the band 0.59 eV wide at half its height in the cold, and 0.62 eV at 300 K. The two states' parabolas cross 2.6 eV up, which is the classical barrier to capture without light. Any error in HSE06's gap passes into these energies. Stiff modes rule the phonons' mean energy, so the Huang–Rhys factor is a lower bound. The hole is taken from its band's edge, though by this method it first traps itself in this crystal, by 0.41 eV, which would lower the zero-phonon line by as much. In our tests in GaN, this method's emission peaks were 0.15 to 0.9 eV too low.", "At a charge of −1 the extra electrons spread widely from each of the search's usual starting structures that settled in PBEsol, whose conduction band lies too low. A DX centre isn't ruled out.", "F₂ and O₂ are taken as no richer than at 1000 K and 1 bar, and all else is at 0 K. With the Fermi level less than 3.05 eV above the valence-band top its energy is below zero, so it would form until it had pushed the Fermi level back.", "The remaining notes are on the crystal's structure and ground state.", "Learned potentials relaxed some other structures of this formula and put them higher, and DFT didn't calculate them, so one may still be lower."]}, "run_times": {"this_property": ["Our DFT code, r²SCAN single point, 5 runs: from 9 s (12 atoms, 72 k-points) to 73 s (96 atoms, 1 k-point, spin-polarised) on 4 vCPUs (Intel Xeon), summing to 2.6 min.", "Our DFT code, HSE06 single point with band energies (12 atoms, 48 k-points, bands at 5 k-points): 36 s on 16 vCPUs (AMD EPYC).", "Our DFT code, r²SCAN single point with band energies, 2 runs (12 atoms, 160 k-points): 10 s (bands at 4 k-points) and 14 s (bands at 18 k-points) on 4 vCPUs (Intel Xeon).", "Our DFT code, r²SCAN DFPT Γ-point phonons, permittivity and Born charges with their ground state (12 atoms, 72 k-points, further k-points of its own for the field's response): 55 s on 4 vCPUs (Intel Xeon 6975P-C).", "pydefect, finite-size charge corrections, 15 runs: 2 to 4 s each on 4 vCPUs, summing to 35 s.", "Its runs, timed or not, include those on the perfect crystal, and any on an element, but not those behind its hull of competing phases."]}}